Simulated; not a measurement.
{"property": "capture of carriers at a defect's level", "host": "α-Al₂O₃", "formula": "Al2O3", "space_group": "R-3c", "defect": "Mo on a site of Al", "symbol": "Mo_Al", "level": "(-1/-2)", "series": ["Capture at the levels of Mo_Al in α-Al₂O₃", "Capture at the (-1/-2) level of Mo_Al in α-Al₂O₃, alone and with a neighbouring defect", "Capture at the (-1/-2) level of defects on a site of Al in α-Al₂O₃", "Capture at the (-1/-2) level of Mo on a cation's site, in several hosts"], "method": "Every value is calculated by DFT, and not measured, in our plane-wave PAW DFT code. Each is under its method's name: the screened hybrid HSE06; DD-r²SCAN, which is r²SCAN with a share of 1/ε∞ = 0.322 of unscreened exact exchange; the middle-range hybrid HISS; or plain r²SCAN, whose gap is too narrow. The cell has 190 sites, on r²SCAN's lattice, with one mean-value k-point and smooth cutoffs centred on 510 eV (HSE06 and HISS) and 540 eV (DD-r²SCAN and r²SCAN). Each charge's start came from a search of many sites, shapes and spins in r²SCAN and HSE06. HSE06 relaxed those starts. To find two states that a downhill path joins, one charge's structure is then given the other charge and relaxed. Each method relaxed both states at those spins, and followed each along the line through the minima, with closed shells kept unpolarised. Lower electronic states were searched for at both minima's structures, and not at the other points. The points take a looser SCF tolerance than the default, which moved a test's energy by under 0.2 meV. Where the carrier leaves its orbital on the defect, the difference of the two curves is extended as a straight line. Levels have Kumagai and Oba's correction (Phys. Rev. B 89, 195205), and count from that method's own band edges. The ions beyond the cell are added, as a second vibration that a point charge displaces, to the relaxation energies, Huang–Rhys factors, light, barriers and cross-sections. Cross-sections follow Alkauskas, Yan and Van de Walle (Phys. Rev. B 90, 075202), on each method's anharmonic curves. All take HSE06's electron–phonon coupling with the bands within 26 meV of the edge, uncorrected for the cell's charge, and a point charge's Sommerfeld factor at HSE06's harmonic mean mass. That analysis is by our own code. There is no spin–orbit coupling, dispersion term, vibrational entropy or narrowing of the gap by vibrations.", "lab_check": {"result": "This kind missed most of the marks that were set before it was compared with measurements. Only its levels passed. The figures are HSE06's, mostly for Si, Ge and GaN, and no gate oxide or silicon nitride was checked.", "levels": "Passed in HSE06 and DD-r²SCAN, and missed in the other two. 55 of 57 were found, and missed by 0.13 eV on average (10% of the gap), and by up to 0.67. DD-r²SCAN's missed by 0.13, HISS's by 0.18 and r²SCAN's by 0.28. Differences within a host missed by 0.14 eV, which is 90% of their mean size, though those over 0.2 eV had the right sign in 93% of pairs. The only three in oxides (Ga₂O₃ and ZnO) were all about 0.4 eV too shallow (34 to 71% of their depth). HSE06's gaps of GaN and AlN are 8% too narrow, and the other hybrids' 5 to 16% too wide. Oxides' gaps may be further off.", "relaxation_energies": "Missed. 20 were too large by 0.17 eV on average (53% of the measured mean), as an offset and not a factor, and the other hybrids' were larger still. In GaN about 0.07 eV of that comes from how the measured ones are defined. Changes within a host were good to 28%, and those over 0.1 eV had the right sign in 96% of pairs. Ten phonon energies were 37% too low, largely as they leave out the ions beyond the cell.", "light": "Missed. All 16 energies were too low, by 0.45 eV on average (17%; DD-r²SCAN's missed by 12% and HISS's by 11%) and by up to 1.3 in ZnO, though changes over 0.2 eV within a host all had the right sign. Ten widths in GaN were within 11% on average, but their order was unreliable.", "cross_sections": "Missed badly. 30 of 44 got a value. The 16 that release under three times their relaxation energy were off by a median factor of 10, and by up to 10⁵. The other 14 were off by a median factor of about 6,000, and by up to 10¹⁰ or more, nearly all too low, as were all 7 at attractive centres.", "barriers": "Missed. The cross-sections' own had a value for only 11, which missed by 0.02 eV on average, or as much as their size. Of the 16 classical barriers on the curves, 8 were under 0.1 eV, and the rest were 0.12 to 2.3 eV. So a high barrier or a small cross-section here doesn't show that the real capture is slow."}, "known_error": "A random sample, of 69 levels of 25 defects, was repeated in HSE06 in a cell about twice as large, at one k-point. In gaps over 2 eV the levels moved by 0.3% of the gap on average, the relaxation energies by 1.5% of their mean and the barriers by 5% of theirs. In narrower gaps those were 1.3%, 7% and 27%, the last mostly in a few cases. Cross-sections typically moved under twofold, but at worst by over 10⁵ (in Ge). By the later, fuller set of those repeats, about one in nine distances between the minima, and one in seven Huang–Rhys factors, moved by 10% or more. Searching 26 crossings in all coordinates changed their barriers by about 20% of their mean, and lowered 5 by over 0.1 eV. In a small cell, VASP's HSE06 repeated 172 sums of the two relaxation energies to 0.3% of their mean in the wider gaps, and to 0.5% in the narrower. In one more it ended in another electronic state, and was 55% higher. A barrier that rests on an extended curve is rough. Searching 47 defects again, with three times the random moves, found a state that was over 0.1 eV lower at 5 of their 154 stable charges (3%), all in oxides.", "definitions": "Q is the mass-weighted distance along the straight line from the higher charge's minimum (x = 0) to the lower's (x = 1). A charge's relaxation energy is its energy at the other's structure above its own minimum. Its phonon energy is from the cell's curvature along Q about that minimum, and its Huang–Rhys factor counts the phonons in its relaxation. A barrier on the curves is the least classical energy at which the two states meet, with the carrier at its band's edge. Tunnelling or a crossing off the line can make a real activation energy far lower, and a repulsive centre's field adds to it. Marcus's is (released − λ)²/4λ, for the mean relaxation energy λ, where the two are within twofold. A capture is inverted if it releases more than the final charge's relaxation energy. Light's energies are vertical ones, between the level and that band's edge. They're given where they lie in the gap and both charges keep the carrier on the defect, and don't show that it glows. A width is at half height, for a Gaussian. It takes one vibration along the line for all those in the cell, and so is narrower than they would give wherever soft and stiff ones both take part. A cross-section is for direct capture by many phonons alone, into one final structure, and is the coefficient over √(3kT/m), with the density-of-states mass. It leaves out capture through excited or hydrogen-like states, other vibrations, Auger capture and light, so a real one can be far larger. The carrier is taken to be in its band, though many oxides trap holes by themselves. A host's atom between the sites, with an empty site beside it, has sometimes just swung aside by about 1 Å, with its bonds whole. A small v is a vacancy.", "notes_with_values_in_HSE06_unless_they_name_another_method": ["Some of these results are doubtful; see the notes after them."], "band_gap_eV": {"HSE06": 8.11, "DD-r²SCAN": 10.15, "HISS": 9.45, "r²SCAN": 7.15}, "level_above_valence_band_eV": {"HSE06": 7.81, "DD-r²SCAN": 9.06, "HISS": 8.62, "r²SCAN": 7.06}, "distance_between_the_minima_u½Å": {"HSE06": 1.53, "DD-r²SCAN": 1.5, "HISS": 1.43, "r²SCAN": 1.55}, "longest_move_of_an_atom_Å": {"HSE06": 0.13, "DD-r²SCAN": 0.13, "HISS": 0.12, "r²SCAN": 0.14}, "part_of_each_relaxation_energy_from_ions_beyond_the_cell_eV": 0.39, "states": [{"charge": -1, "net_spin_μB": 2, "structure_in_HSE06": "One Mo lies on a 6-fold site of Al, with 6 O at 2.10 to 2.12 Å and 1 Al at 2.53 Å.", "relaxation_energy_eV": {"HSE06": 1.21, "DD-r²SCAN": 1.27, "HISS": 1.24, "r²SCAN": 1.21}, "phonon_energy_meV": {"HSE06": 54, "DD-r²SCAN": 57, "HISS": 59, "r²SCAN": 54}, "Huang_Rhys_factor": {"HSE06": 19.0, "DD-r²SCAN": 19.0, "HISS": 18.0, "r²SCAN": 19.0}}, {"charge": -2, "net_spin_μB": 1, "structure_in_HSE06": "One Mo lies on a 6-fold site of Al, with 6 O at 2.14 to 2.19 Å and 3 Al at 2.49 to 2.70 Å.", "relaxation_is_a_rough_one_from_an_extended_curve_in": "r²SCAN", "relaxation_energy_eV": {"HSE06": 1.12, "DD-r²SCAN": 1.18, "HISS": 1.17, "r²SCAN": 1.1}, "phonon_energy_meV": {"HSE06": 52, "DD-r²SCAN": 55, "HISS": 57, "r²SCAN": 51}, "Huang_Rhys_factor": {"HSE06": 18.0, "DD-r²SCAN": 18.0, "HISS": 17.0, "r²SCAN": 18.0}}], "electron_capture": {"reaction": "Mo_Al(-1) + e⁻ → Mo_Al(-2)", "centre": "repulsive", "energy_released_eV": {"HSE06": 0.3, "DD-r²SCAN": 1.09, "HISS": 0.83, "r²SCAN": 0.09}, "barrier_on_the_curves_eV": {"DD-r²SCAN": 0.0, "HISS": 0.03}, "Marcus's_barrier_eV": {"HSE06": 0.16, "DD-r²SCAN": 0.0, "HISS": 0.03, "r²SCAN": 0.24}, "absorbed_light_that_frees_the_carrier_eV": {"HSE06": 1.52, "DD-r²SCAN": 2.35, "HISS": 2.07, "r²SCAN": 1.3}, "direct_multiphonon_cross_section_at_300_K_cm²": {"HSE06": 5.5e-21, "DD-r²SCAN": 8.6e-19, "HISS": 3.7e-19, "r²SCAN": 1.9e-22}, "its_range_among_the_hybrids_in_decades": 2.2, "in_HSE06": {"coupling_eV_per_u½Å": 0.0059, "coupling_taken_at": "Mo_Al(-2)", "Sommerfeld_factor_at_300_K": 0.011, "coefficient_at_300_K_cm³_per_s": 1e-13, "cross_section_cm²": {"150 K": 5.6e-22, "450 K": 2.3e-20}, "its_activation_energy_near_300_K_eV": 0.09}}, "hole_capture": {"reaction": "Mo_Al(-2) + h⁺ → Mo_Al(-1)", "centre": "attractive", "energy_released_eV": {"HSE06": 7.81, "DD-r²SCAN": 9.06, "HISS": 8.62, "r²SCAN": 7.06}, "barrier_on_the_curves_eV": {"HSE06": "over 2.5", "DD-r²SCAN": "over 2.5", "HISS": "over 2.5", "r²SCAN": "over 2.5"}, "Marcus's_barrier_eV": {"HSE06": "over 2.5", "DD-r²SCAN": "over 2.5", "HISS": "over 2.5", "r²SCAN": "over 2.5"}, "emitted_light_eV": {"HSE06": 6.6, "DD-r²SCAN": 7.8, "HISS": 7.38, "r²SCAN": 5.85}, "its_width_at_0_K_eV": {"HSE06": 0.7, "DD-r²SCAN": 0.72, "HISS": 0.72, "r²SCAN": 0.7}, "doubts_on_the_cross_section": "In HSE06 the capture releases over three times its relaxation energy, where one vibration gives far too little, and other routes usually take over. The coupling is that of one of several orbitals of nearly the same energy, so the carrier's own may differ. An attractive centre often captures much faster through its hydrogen-like states.", "direct_multiphonon_cross_section_at_300_K_cm²": {"HSE06": "under 1e-24", "DD-r²SCAN": "under 1e-24", "HISS": "under 1e-24", "r²SCAN": "under 1e-24"}, "in_HSE06": {"coupling_eV_per_u½Å": 0.0027, "coupling_taken_at": "Mo_Al(-1)", "Sommerfeld_factor_at_300_K": 31.0}}, "agreement_between_methods": {"the_level_lies": {"in the gap's upper half": "HSE06, DD-r²SCAN, HISS and r²SCAN"}, "the_lower_barrier_on_the_curves_is": {"the electron's": "HSE06, DD-r²SCAN, HISS and r²SCAN"}, "the_electron's_capture_is": {"not inverted": "HSE06, DD-r²SCAN, HISS and r²SCAN"}, "the_hole's_capture_is": {"inverted": "HSE06, DD-r²SCAN, HISS and r²SCAN"}, "range_of_λ_among_the_hybrids_as_percent_of_its_mean": 5}, "atoms_in_HSE06": {"orbital_that_takes_the_carrier": "By Löwdin's projections at x = 0.5 and one k-point, which can make like atoms differ, it has 88% on Mo1 (mostly d), and 0% on the half of the atoms that is furthest from the defect.", "bonds_and_near_distances_that_change_most_Å_from_-1_to_-2": ["Al1–O7 1.986 → 2.101", "O2–Mo1 2.101 → 2.186", "O8–Al2 1.986 → 2.066", "Al1–O9 1.866 → 1.941", "O5–Mo1 2.116 → 2.187", "O10–Al2 1.866 → 1.928"], "columns": "atom | place at x = 0, in Å from the defect's middle | move to x = 1, in Å | moments at x = 0 and 1, in μB | Bader charges likewise", "nearest_atoms": ["Mo1 | 0.00 0.00 0.00 | -0.03 0.04 -0.04 | 1.57 0.77 | 1.35 0.76", "O1 | 1.85 -0.14 0.98 | 0.01 -0.01 0.02 | 0.05 0.03 | -1.66 -1.69", "O2 | -1.04 -1.54 0.98 | -0.02 -0.03 0.05 | 0.05 0.01 | -1.66 -1.70", "O3 | -0.81 1.67 0.98 | -0.03 0.02 0.07 | 0.05 0.03 | -1.66 -1.69", "O4 | -1.62 -0.04 -1.36 | -0.03 -0.01 -0.09 | 0.04 0.03 | -1.65 -1.68", "O5 | 0.77 1.43 -1.36 | 0.04 0.03 -0.12 | 0.04 0.00 | -1.65 -1.69", "O6 | 0.85 -1.38 -1.36 | 0.00 0.00 -0.04 | 0.04 0.03 | -1.65 -1.68", "Al1 | 0.00 2.77 -0.39 | 0.00 -0.13 -0.01 | 0.02 0.01 | 2.59 2.58", "Al2 | -2.40 -1.39 -0.39 | 0.08 0.06 0.02 | 0.02 0.01 | 2.59 2.58", "O7 | -0.72 4.08 0.92 | 0.00 0.01 0.02 | 0.00 0.00 | -1.72 -1.72", "O8 | -3.17 -2.67 0.92 | -0.01 -0.01 0.02 | 0.00 0.00 | -1.72 -1.72", "O9 | 0.93 4.15 -1.24 | 0.00 -0.02 0.01 | 0.00 0.00 | -1.73 -1.73", "O10 | -4.06 -1.27 -1.24 | 0.01 0.01 0.01 | 0.00 0.00 | -1.73 -1.73"]}, "curves_in_HSE06": {"columns": "x | Q in u½Å | the cell's energy in eV above its own minimum, of Mo_Al(-1) | of Mo_Al(-2). Brackets mark a point that the curve leaves out, as one charge's electrons are changing their state there or before it, and a dash one that wasn't obtained.", "points": ["-1.72 | -2.63 | 2.604 | –", "-1.27 | -1.94 | 1.405 | –", "-0.84 | -1.29 | 0.606 | –", "-0.41 | -0.63 | 0.144 | (1.280)", "0.00 | 0.00 | 0.000 | 0.726", "0.25 | 0.38 | 0.051 | 0.412", "0.50 | 0.76 | 0.205 | 0.185", "0.75 | 1.15 | 0.460 | 0.047", "1.00 | 1.53 | 0.817 | 0.000", "1.43 | 2.19 | 1.679 | 0.145", "1.88 | 2.87 | 2.888 | 0.607", "2.33 | 3.56 | 4.436 | 1.407", "2.79 | 4.27 | 6.397 | 2.609"]}, "host_crystal": {"primitive_cell_Å": ["-4.7596 0.0000 0.0000", "2.3798 -4.1219 0.0000", "-2.3798 1.3740 4.3321"], "supercell_matrix": [[-2, -3, -1], [0, 2, -1], [3, 0, -1]], "nearest_image_Å": 12.7, "means_over_directions_in_r²SCAN": {"optical_permittivity": 3.1, "static_permittivity": 10.1, "mean_longitudinal_optical_phonon_meV": 108}, "masses_of_one_band_and_valley_in_HSE06": {"electron": {"density_of_states": 0.38, "harmonic_mean": 0.38}, "hole": {"density_of_states": 2.1, "harmonic_mean": 0.9}}}, "notes_on_the_results": {"notes_with_values_in_HSE06_unless_they_name_another_method": ["When the lowest Mo_Al(-2) was given a hole, it relaxed to a state 0.85 eV above the lowest Mo_Al(-1)."]}, "run_times": ["HSE06 relaxation and search for lower electronic states in our DFT code, 4 runs (190 atoms): 27 to 67 s each on one H100.", "HSE06 in our DFT code: both charges' relaxations, the points of both curves, and the searches for lower electronic states (190 atoms): 291 s on one H100.", "HSE06 relaxation of the perfect supercell, and band edges in the primitive cell, in our DFT code (190 atoms): 22 s on one H200.", "HSE06 electron–phonon couplings with the band edges in our DFT code (190 atoms): 182 s on one H100.", "DD-r²SCAN in our DFT code: both charges' relaxations, the points of both curves, and the searches for lower electronic states (190 atoms): 463 s on one H100.", "DD-r²SCAN relaxation of the perfect supercell, and band edges in the primitive cell, in our DFT code (190 atoms): 14 s on one H200.", "HISS in our DFT code: both charges' relaxations, the points of both curves, and the searches for lower electronic states (190 atoms): 580 s on one H100.", "HISS relaxation of the perfect supercell, and band edges in the primitive cell, in our DFT code (190 atoms): 28 s on one H200.", "r²SCAN in our DFT code: both charges' relaxations, the points of both curves, and the searches for lower electronic states (190 atoms): 1,348 s on 32 vCPUs (AMD EPYC 9755).", "r²SCAN relaxation of the perfect supercell, and band edges in the primitive cell, in our DFT code (190 atoms): 12 s on 32 vCPUs (AMD EPYC)."]}